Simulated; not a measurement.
{"formula": "Sr2TaN3", "space_group": "C2/c", "property": "electronic permittivity and Born charges", "method": {"name": "HSE06 perturbation theory, with the ions held, on the structure from r²SCAN", "program": "dft", "known_error": "In our tests of HSE06 on 19 crystals without moments, the electronic permittivity was typically 2% from the measured one, and at worst 35% too low."}, "notes": ["Those differ slightly, which adds to the error of any difference between the runs, and can by itself fail a check.", "The indices and the reflectance, at normal incidence, hold well below the gap and above the vibrations, and the polarisability is by Clausius and Mossotti's relation. A single permittivity is a mean over directions, and the single index and the reflectance follow from the mean electronic permittivity. The principal indices are listed lowest first, and the birefringence is their spread.", "Tensors have x along a and y in the plane of a and b, and a Born tensor is that of the atom at its site's listed position, with a row for each direction of the field. An element's sites are numbered in the structure's order.", "The structure's stability wasn't tested in HSE06.", "The values leave out spin–orbit coupling.", "The remaining notes are on the crystal's structure and ground state.", "The gap in r²SCAN is typically 20 to 30% too narrow, by our tests."], "caution": "Some of these results are doubtful; see the notes after them.", "structure": {"cell": {"a": 6.014, "b": 11.276, "c": 12.593, "beta": 92.23}, "sites": [["Sr", "8f", 0.2309, 0.116, 0.4234], ["Sr", "8f", 0.2445, 0.2013, 0.8594], ["Ta", "8f", 0.2347, 0.4982, 0.3364], ["N", "4e", 0, 0.5822, 0.25], ["N", "4e", 0, 0.9999, 0.25], ["N", "8f", 0.1714, 0.3373, 0.3745], ["N", "8f", 0.2117, 0.0934, 0.0411]], "relaxed_in": "r²SCAN", "starting_structure": "a measured one from the Crystallography Open Database"}, "values": {"electronic_permittivity": 5.04, "refractive_index": 2.25, "principal_refractive_indices": [2.212, 2.254, 2.271], "birefringence": 0.059, "reflectance_below_the_gap": 0.147, "electronic_polarisability_Å3_per_formula_unit": 14.6, "electronic_permittivity_tensor": [[5.14, 0, -0.03], [0, 4.89, 0], [-0.03, 0, 5.1]], "born_charges_e": [{"site": "Sr1", "mean": 2.31, "tensor": [[2.19, 0.01, -0.06], [-0.02, 2.32, -0.28], [0.11, -0.2, 2.43]]}, {"site": "Sr2", "mean": 2.56, "tensor": [[2.42, -0.06, 0.07], [-0.12, 2.77, 0.1], [-0.06, -0.11, 2.48]]}, {"site": "Ta", "mean": 3.49, "tensor": [[3.87, -0.22, -0.08], [0.26, 3.03, 0.3], [-0.15, -0.11, 3.57]]}, {"site": "N1", "mean": -2.74, "tensor": [[-3.65, 0, -1.83], [0, -1.86, 0], [-1.34, 0, -2.69]]}, {"site": "N2", "mean": -2.92, "tensor": [[-4.82, 0, 2.04], [0, -1.05, 0], [2.09, 0, -2.88]]}, {"site": "N3", "mean": -2.73, "tensor": [[-2.15, -0.53, 0.05], [-0.38, -3.88, 0.65], [-0.01, 0.69, -2.15]]}, {"site": "N4", "mean": -2.81, "tensor": [[-2.08, 0.09, -0.09], [0.25, -2.78, 1.06], [-0.27, 1.09, -3.55]]}]}, "ground_state": {"method": "r²SCAN", "program": "dft", "energy_above_hull_meV_per_atom": 0, "magnetic_order": "none"}, "notes_on_the_results": {"notes": ["The field's k-mesh was a little too coarse. So HSE06's response is corrected by two thirds of the change that r²SCAN shows from that mesh to a converged one, since HSE06's electronic permittivity changed by about that share in our tests. Uncorrected, the mean electronic permittivity is 5.00.", "The remaining notes are on the crystal's structure and ground state.", "An estimate puts this formula's other structure higher. It rests on a stored DFT result in the DFT code's r²SCAN+rVV10, shifted by a fit to the scale of the DFT code's r²SCAN. Only the shift depends on a structure that a learned potential relaxed."]}, "run_times": {"this_property": ["HSE06 single point (24 atoms, 12 k-points): 30 s on 16 vCPUs (AMD EPYC).", "HSE06 DFPT permittivity and Born charges with their ground state (24 atoms, 12 k-points): 14 min on 32 vCPUs (AMD EPYC).", "r²SCAN DFPT permittivity and Born charges with their ground state (24 atoms, 12 k-points): 93 s on 16 vCPUs (AMD EPYC).", "r²SCAN DFPT permittivity and Born charges with their ground state (24 atoms, 40 k-points, further k-points of its own for the field's response): 41 s on 16 vCPUs (AMD EPYC).", "Together these used 7.9 vCPU-hours."]}}